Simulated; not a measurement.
{"material": "amorphous Si₇₉N₁₁C₁₀ at 2.364 g/cm³", "nominal_atomic_percent": {"C": 10.0, "N": 11.0, "Si": 79.0}, "how_its_cells_were_made": "Learned potentials (NEPs) cooled 6 melts of about 100 atoms (starting temperature 3100 to 3500 K) at 6.7 to 120 K/ps, at the stated density. Of several coolings of each, the amorphous one of lowest energy was annealed by the learned potential PET-MAD. The amorphous ones were 1 from NEP89 and 5 from the NEP fitted to PBEsol. VASP, in r²SCAN+rVV10 without spin, then relaxed each glass's atoms at 0 K. Springs hindered gas molecules from forming while it was hot. The density is an input. So fast a quench leaves far more dangling bonds than a real film has, and the composition may really crystallise or unmix.", "cell": "Number 1 of 6. One cell's values scatter about the glass's.", "atoms_in_the_cell": {"C": 10, "N": 10, "Si": 77}, "structure": {"method": "A learned potential's quench, last relaxed in r²SCAN+rVV10 by our DFT code.", "cubic_cell_side_angstrom": 11.939, "positions_angstrom": {"C": [[8.21, 8.81, 0.41], [10.21, 11.11, 11.75], [6.23, 9.63, 8.68], [0.28, 1.21, 10.52], [6.94, 11.18, 11.22], [10.87, 9.05, 7.01], [8.54, 11.33, 7.02], [3.04, 3.92, 7.08], [8.94, 1.09, 9.55], [9.16, 9.46, 9.47]], "N": [[10.02, 3.63, 5.52], [11.17, 11.42, 8.77], [7.43, 7.27, 9.95], [5.76, 2.69, 7.83], [2.77, 4.6, 3.37], [3.95, 1.15, 8.35], [6.85, 6.24, 0.6], [5.41, 8.59, 11.42], [8.05, 7.97, 7.05], [4.03, 3.56, 9.85]], "Si": [[3.14, 5.7, 0.35], [11.76, 9.78, 5.46], [10.56, 8.26, 4.04], [11.66, 3.78, 1.07], [5.73, 1.02, 8.36], [8.88, 4.45, 8.32], [0.53, 2.31, 7.28], [0.96, 4.65, 10.28], [4.39, 7.95, 2.77], [11.21, 1.32, 3.03], [11.46, 9.57, 11.84], [7.49, 9.52, 2.03], [9.79, 4.87, 2.37], [3.97, 8.09, 0.4], [9.27, 2.88, 10.13], [4.57, 5.14, 10.36], [1.37, 5.2, 4.25], [9.62, 3.1, 3.89], [7.74, 8.51, 8.75], [2.88, 11.76, 8.69], [11.88, 7.93, 8.22], [3.88, 5.56, 6.68], [4.37, 0.06, 2.17], [7.15, 0.9, 10.31], [6.69, 7.85, 3.48], [0.38, 6.04, 6.96], [4.05, 10.09, 3.89], [6.65, 7.54, 6.01], [9.97, 10.38, 8.01], [10.57, 8.3, 10.09], [5.93, 4.48, 3.26], [2.75, 3.37, 11.03], [5.57, 10.1, 10.47], [9.96, 11.87, 1.57], [11.56, 6.32, 2.95], [3.29, 11.2, 10.91], [2.17, 6.91, 5.57], [7.17, 3.33, 7.1], [7.58, 2.71, 11.84], [5.06, 8.57, 7.66], [0.61, 5.87, 0.42], [10.19, 5.18, 6.45], [6.94, 7.72, 11.59], [3.99, 6.76, 8.72], [7.94, 1.17, 1.73], [2.18, 9.33, 5.37], [1.42, 4.32, 8.05], [1.93, 3.18, 5.68], [8.53, 11.46, 5.04], [8.33, 5.77, 10.08], [1.24, 2.08, 1.98], [10.91, 0.15, 5.02], [2.92, 2.85, 3.57], [2.04, 9.26, 11.32], [8.59, 10.21, 11.17], [0.66, 0.54, 8.76], [10.56, 0.24, 10.26], [5.25, 2.08, 3.34], [3.95, 5.57, 2.57], [9.63, 7.71, 6.24], [6.67, 4.85, 11.44], [7.64, 1.65, 4.05], [6.08, 5.14, 5.66], [6.66, 10.98, 7.36], [9.4, 10.09, 3.11], [7.55, 5.89, 2.2], [2.12, 8.27, 9.1], [6.14, 10.16, 5.11], [1.85, 1.17, 11.69], [11.47, 2.93, 10.81], [8.72, 1.19, 7.65], [3.05, 9.76, 7.48], [10.42, 2.14, 6.41], [10.3, 6.37, 11.46], [9.87, 8.13, 1.05], [6.45, 11.42, 1.15], [4.08, 2.9, 8.23]]}}, "density": {"method": "It's an input.", "g_per_cm3": 2.36}, "pressure": {"method": "The static pressure at that density, in r²SCAN+rVV10 by our DFT code.", "known_error": "It was within 1.5 GPa of VASP's in 19 films. It depends on the quench, and isn't a prediction of a deposited film's stress.", "gpa": -3.7}, "thermal_conductivity": {"method": "Calculated by the harmonic theory of Allen and Feldman, in r²SCAN+rVV10 without spin, by our plane-wave PAW DFT code. That relaxed the cell's atoms again at its volume, to 0.003 eV/Å, and found its force constants by perturbation theory, at 500 eV and the k-point (¼, ¼, ¼). They were interpolated to 4×4×4 wavevectors. The long-ranged forces of the Born charges are left out in this cell, where the filled and empty levels at that k-point, which may be a defect's, lie within 0.5 eV, and the levels there are smeared by 0.05 eV. A mode's diffusivity sums its couplings to the others by the heat flux, and we gave that sum's delta function a Gaussian's standard deviation of 1.2 meV, which is four spacings of the lower half of the modes. The modes have Bose–Einstein statistics, and the structure is frozen at every temperature. Anharmonicity, the long free paths of sound waves, any electrons' heat and a film's interfaces are left out.", "known_error": "It failed its check, and can read far too low. For 17 films of silicon nitride, silicon and carbon at room temperature, it gave a median 0.7 of the measured value, and 0.4 to 1.0 for eight in ten. It told them apart no better than one constant does. Hydrogenated silicon came out at a third of the measured value, and a bulk diamond-like carbon at under a tenth. Three carbon films read 0.8 to 1.5 at room temperature, and 0.4 to 0.9 at 100 K.", "cautions": ["Some of these results are doubtful; see the notes after them."], "at_300_k_w_per_m_k": 0.692, "along_x_y_and_z_at_300_k_w_per_m_k": [0.722, 0.721, 0.634], "by_temperature_w_per_m_k": {"100 K": 0.396, "150 K": 0.536, "200 K": 0.616, "250 K": 0.663, "300 K": 0.692, "400 K": 0.725, "500 K": 0.741, "600 K": 0.751}, "notes_on_the_results": {"cautions": ["In this cell, halving or doubling the Gaussian changes the value at 100 K by 11%."]}}, "run_times": ["r²SCAN+rVV10 relaxation, perturbation theory and Allen–Feldman sums in our DFT code (97 atoms): 605 s on 16 vCPUs (AMD EPYC)."]}